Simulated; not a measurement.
{"what": "Modifying a surface, as before an etch: O replaced by S, on bare rutile SnO₂(110)", "coverage": "3 exchanges in the cell, which is 2.3 per nm², or 1/2 for each (1×1) cell of the unreconstructed face", "series": "The coverage changes, through 1, 2, 3, 4, 6 and 9 in the cell.", "method": "Plane-wave PAW DFT in our DFT code, with a smooth cutoff centred on 570 eV, a Γ-centred 2×2 mesh, a dipole correction, and Gaussian smearing of 0.02 eV, extrapolated to zero. Slabs and gases were relaxed in r²SCAN+rVV10. RPBE, rev-vdW-DF2 and HSE06 are single points on the r²SCAN+rVV10 structures and lattice, and of those only rev-vdW-DF2 has dispersion. The cell keeps the untreated lattice, so a modified layer can be strained. Energies have no zero-point, thermal or spin–orbit terms, and none is a barrier. Each slab's energy had a search for lower electronic states, spin-polarised ones included (a lighter one in HSE06). Each gas is the lowest of a few shapes, in each functional's own lowest spin, which needn't be the measured ground state.", "starting_surface": "Sn₄₈O₉₆, over 128.8 Å². The slab was cut from the bulk crystal, with 4 trilayers, of which the lowest 2 are held. Its back is bare and relaxed. Binding on this face changes with the number of layers. On the bare slab, split water is bound about 0.1 eV (6%) more weakly than with five or six.", "search": "Basin hopping with short anneals, on the learned potentials PET-MAD-XS and PET-MAD-S (1.6), which have no spin, tried 7,309 structures, with the added atoms on the surface, in its bonds and beneath it. The lowest structures at a lower coverage (repeated at other sites) were also tried here, first on a learned potential. The surface's own atoms could move, but none was added or lost beyond the exchange, which fixes only the net composition. A structure didn't count if a molecule had come off, if two like added atoms had bonded, if one lay among the held atoms, or if it stood over 6 Å above the starting top. DFT calculated 16 of them and relaxed 15, with PET-MAD-S choosing the optimiser's steps. The lowest in this cell needn't be the real surface's form, nor one that it can reach.", "known_errors": "This surface's values haven't been checked against measurements. On elemental metals, r²SCAN+rVV10 overbound 14 measured adatoms by a mean 12% of their bonds (0.41 eV), and RPBE erred by 5%. Against nine measured enthalpies of reactions among main-group gases, the bare electronic energies were off by a mean 2% (0.16 eV) in r²SCAN+rVV10, 8% in RPBE, 5% in rev-vdW-DF2 and 2% in HSE06. Against four of tungsten's fluorides, which also lack spin–orbit coupling, r²SCAN+rVV10 overbound by a mean 7% (0.9 eV). Removal energies haven't been checked against measurements, and aren't etch rates. They can jump by several eV between coverages, with how well the hole heals. Of about 1,600 whose remaining atoms another calculation also reached, a fifth were over 10% lower with the rest in its lowest known form. RPBE's removal energies can be far below the others'. In one test each on Si, TiN and HfO₂, relaxing the slabs in RPBE at its own volume raised them by 1, 5 and 19% (up to 0.65 eV), which closed under a fifth of that difference. A second search, twice as hard and from another seed, ended over 0.05 eV a cell above or below the first in 3 of 78 plain overlayers, and in 33 of 76 rebuilt layers. Those 33 differed by a median 3% of the mean reaction energy (0.04 eV), and four by over 10%. On the same structures and one k-point, VASP differed from our DFT code by a mean 0.7% in both 173 reaction energies (0.01 eV) and 100 removal energies (0.03 eV).", "lowest_structure_in_r²SCAN+rVV10": "The added atoms lie on the surface, and break none of its back bonds.", "reaction_energies_eV (negative is downhill)": [{"reaction": "O(surface) + H₂S(g) → S(surface) + H₂O(g)", "mean_from_the_starting_surface": {"r²SCAN+rVV10": -0.63, "RPBE": -0.47, "rev-vdW-DF2": -0.62, "HSE06": -0.68}, "methods_on_its_sign": "they agree", "mean_from_2_to_3_in_the_cell": {"r²SCAN+rVV10": -0.55, "RPBE": -0.39, "rev-vdW-DF2": -0.54, "HSE06": -0.6}}, {"reaction": "O(surface) + 1/2 S₂(g) → S(surface) + 1/2 O₂(g)", "mean_from_the_starting_surface": {"r²SCAN+rVV10": 1.04, "RPBE": 1.13, "rev-vdW-DF2": 1.04, "HSE06": 0.99}, "methods_on_its_sign": "they agree"}], "the_modified_layer": {"about": "All in r²SCAN+rVV10, as means over each group. For the surface's own atoms, two numbers are the values before and after the modification. Bonds are judged by distance. A back bond joins two of the starting surface's atoms, other than H and terminal groups, and counts as broken once it's 25% longer or another atom has gone into it. ICOHP (more negative for a stronger covalent bond, and not a bond energy) and the bond order ICOBI come from our DFT code's own, still provisional projection, and compare only between bonds of the same elements. Bader's charges are left out where their basins are in doubt. Löwdin's depend on the projection, and show only trends.", "added_atoms": [{"atoms": "3 S, bonded to 2 Sn", "height_over_those_Å": 1.76, "Bader_charge_e": -0.86, "Löwdin_charge_e": -0.41, "S–Sn": {"length_Å": 2.397, "ICOHP_eV": -5.48, "ICOBI": 0.81}}], "lowest_and_highest_added_atom_over_the_starting_top_Å": [0.6, 0.6], "mean_distance_to_the_nearest_like_added_atom_Å": {"S": 6.4}, "the_surface's_atoms": [{"atoms": "6 Sn, bonded to 1 S of the added atoms", "rise_Å": 0.0, "Bader_charge_e": [2.57, 2.4], "change_of_Löwdin_charge_e": -0.19, "back_bonds_an_atom": {"before": 6.0, "kept": 5.0, "lost_in_the_exchange": 1.0}, "kept_back_bonds": {"to": "O", "length_Å": [2.104, 2.097], "ICOHP_eV": [-4.31, -4.3], "ICOBI": [0.46, 0.459]}}], "broken_back_bonds_in_the_cell": 0}, "levels_eV": {"about": "The edges are the highest filled and lowest empty levels on the mesh, from the vacuum over the top face. The whole slab's are often states of its untreated back, so the upper half's take only levels with a third or more of their weight above about the starting slab's middle, and can jump by 1 eV or more as a level crosses that share. They are a thin slab's, which may be surface states, and aren't the bulk's ionisation energy or electron affinity.", "edges": {"r²SCAN+rVV10": {"before": {"whole_slab": [-7.85, -6.41], "upper_half": [-7.85, -6.41]}, "after": {"whole_slab": [-7.17, -6.45], "upper_half": [-7.17, -6.45]}}, "HSE06": {"before": {"whole_slab": [-8.66, -6.23], "upper_half": [-8.66, -6.23]}, "after": {"whole_slab": [-7.65, -6.26], "upper_half": [-7.65, -6.26]}}}, "rise_of_the_vacuum_level_over_the_held_atoms'_potential": {"r²SCAN+rVV10": 0.1, "RPBE": 0.1, "rev-vdW-DF2": 0.01, "HSE06": 0.08}}, "other_structures": {"others_that_r²SCAN+rVV10_relaxed_to_within_0.01_to_0.2_eV_a_cell": 2, "some_with_other_sites_or_bonds (which needn't be the next lowest)": [{"r²SCAN+rVV10_energy_above_this_one_eV_a_cell": 0.26, "added_atoms": "3 S bonded to 3 Sn. Broken bonds of the surface's own: 0."}, {"r²SCAN+rVV10_energy_above_this_one_eV_a_cell": 1.43, "added_atoms": "2 S bonded to 2 Sn; 1 S bonded to 3 Sn, with at least one of those over 0.6 Å above it. Broken bonds of the surface's own: 0."}]}, "structure": {"about": "Relaxed in r²SCAN+rVV10, in Cartesian Å, and without its 102 deepest atoms.", "cell": [[11.709, 0.0, 0.0], [4.018, 10.997, 0.0], [0.0, 0.0, 32.0]], "added": ["S 7.86 5.50 15.48", "S 13.11 9.16 15.48", "S 2.62 1.83 15.48"], "others": ["O 15.73 11.00 14.89", "O 5.24 3.66 14.89", "O 10.48 7.33 14.89", "Sn 1.28 0.90 13.72", "Sn 3.95 2.77 13.72", "Sn 6.53 4.57 13.72", "Sn 9.19 6.43 13.72", "Sn 11.77 8.23 13.72", "Sn 14.44 10.10 13.72", "O 11.80 2.64 13.55", "O 5.33 6.30 13.55", "O 10.57 9.97 13.55", "O 2.73 4.49 13.55", "O 7.97 8.15 13.55", "O 9.20 0.82 13.55", "O 12.99 6.51 13.54", "O 6.52 10.18 13.54", "O 10.39 4.70 13.54", "O 3.92 8.36 13.54", "O 5.15 1.03 13.54", "O 7.75 2.85 13.54", "Sn 8.55 10.10 13.29", "Sn 9.77 2.76 13.29", "Sn 3.31 6.43 13.29", "Sn 12.41 4.57 13.29", "Sn 5.95 8.23 13.29", "Sn 7.17 0.90 13.29", "O 7.86 5.50 12.32", "O 13.10 9.17 12.32", "O 2.62 1.84 12.32", "O 11.70 0.00 12.26", "O 5.24 3.67 12.26", "O 10.48 7.33 12.26", "O 9.78 2.75 11.31", "O 3.31 6.42 11.31", "O 8.56 10.08 11.31", "O 12.41 4.58 11.31", "O 5.94 8.24 11.31", "O 7.17 0.91 11.31"]}, "beyond_DFT": {"method": "The RPA is exact exchange and the random-phase approximation's correlation on PBEsol's orbitals, in our DFT code, as single points without spin on the r²SCAN+rVV10 structures, and rSE adds renormalised single excitations. The slabs have one shifted k-point, or 2×2 where that needed a large correction, and 10 Å or more of vacuum, and the response a cutoff of 200 eV, with our DFT code's own corrections for the mesh and that cutoff. A 2×2 mesh moved three such energies by at most 2%, and six with large corrections by 1 to 22% (about 0.02 eV at most). 400 eV moved three on Si(100) by about 1%. These values haven't been checked against measurements.", "k_mesh": "1×1", "reaction": "O(surface) + H₂S(g) → S(surface) + H₂O(g)", "mean_from_the_starting_surface_eV": {"RPA": -0.61, "RPA+rSE": -0.36}}, "run_times": ["r²SCAN+rVV10 relaxation of the starting surface in our DFT code, with other functionals' single points (144 atoms): 1,096 s on 16 vCPUs (AMD EPYC).", "r²SCAN+rVV10 relaxations of a gas in our DFT code, with other functionals' single points, 4 runs (2 to 3 atoms): 143 to 800 s each on 8 vCPUs (AMD EPYC).", "relaxations with the treatment undone, on the learned potential PET-MAD-S (1.6): 226 s on 16 vCPUs (AMD EPYC).", "HSE06 single points in our DFT code, from r²SCAN+rVV10's states (144 atoms): 2,772 s on 32 vCPUs (AMD EPYC 9755).", "basin hopping on the learned potentials PET-MAD-XS and PET-MAD-S (1.6), 2 runs (144 atoms): 1,347 to 2,032 s each on 16 vCPUs (AMD EPYC, Intel Xeon).", "r²SCAN+rVV10 relaxations of a coverage's candidates in our DFT code, with other functionals' single points (144 atoms): 4,057 s on 16 vCPUs (AMD EPYC).", "relaxations with a learned potential, and not DFT, 2 runs (144 atoms): 2 s each on one shared H100.", "HSE06 single points in our DFT code, from r²SCAN+rVV10's states (144 atoms): 55 s on one H100.", "the RPA on PBEsol's orbitals, in our DFT code, 4 runs (3 to 144 atoms): 13 to 89 s each on one H100."]}